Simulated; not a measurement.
{"formula": "WPd2Cu", "space_group": "R3m", "property": "plasma frequency and Fermi velocity", "method": {"name": "r²SCAN", "program": "The DFT code and BoltzTraP2 26.3.1", "known_error": "In our tests on 28 metals, its plasma frequencies missed the measured ones by 13% in the median and were mostly too high, most of all in the magnets Fe and FeSn, at 1.7 and 2.6 times the measured."}, "notes": ["BoltzTraP2 interpolated the bands from 338 irreducible k-points. The sums over the Fermi surface are at 300 K, without spin–orbit coupling. The plasma frequency is Drude's, unscreened. All electrons are taken to have one mean free path λ, which isn't calculated. Correlations that make electrons heavier are left out."], "structure": {"cell": {"a": 2.777, "c": 25.896}, "sites": [["W", "3a", 0, 0, 0], ["Pd", "3a", 0, 0, 0.2485], ["Pd", "3a", 0, 0, 0.4188], ["Cu", "3a", 0, 0, 0.8335]], "relaxed_in": "r²SCAN", "starting_structure": "a calculated one from the Alexandria database"}, "values": {"plasma_frequency_eV": 5.97, "rms_fermi_velocity_1e5_m_per_s": 4.91, "resistivity_times_mean_free_path_1e-16_ohm_m2": 8.57, "lowest_plasma_frequency_eV": 4.71, "highest_plasma_frequency_eV": 6.51, "resistivity_times_mean_free_path_along_best_axis_1e-16_ohm_m2": 7.07, "resistivity_times_mean_free_path_along_worst_axis_1e-16_ohm_m2": 14.8}, "ground_state": {"method": "r²SCAN", "program": "dft", "energy_above_hull_meV_per_atom": 132, "magnetic_order": "none"}, "notes_on_the_results": {"notes": ["The plasma frequency is 6.51 eV in the ab plane and 4.71 along c, with a root mean square of 5.97. On their own k-mesh, these sums have 0.82 states per eV and atom at the Fermi level.", "The resistivity times λ is 7.07 × 10⁻¹⁶ Ω m² in the ab plane and 14.8 along c, with a harmonic mean of 8.57."]}, "run_times": {"this_property": ["r²SCAN single point with band energies, 3 runs (4 atoms, 784 k-points): from 16 s (bands at 140 k-points) to 33 s (bands at 320 k-points) on 4 vCPUs (Intel Xeon), summing to 73 s.", "BoltzTraP2, band interpolation and Boltzmann transport, 2 runs (4 atoms, 6 bands): 10 s (140 irreducible k-points) and 14 s (338 irreducible k-points) on 4 vCPUs (AMD EPYC).", "Together these used 6.5 vCPU-minutes."]}}